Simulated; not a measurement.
{"formula": "Y2VPt3Si4", "space_group": "P-4m2", "property": "magnetic ground state among collinear orders", "method": {"name": "r²SCAN", "program": "dft", "known_error": "On metals of V to Ni other than oxides and halides in our tests, it told rightly whether a magnet has a net moment or is an antiferromagnet in 82 of 96, made strong magnets' net moments 14% too large on average, and gave moments to 13 of 22 that have no magnetic order. Its competing phases and elements may have used any of our builds. Put on one zero, their energies agreed within 0.13 meV per atom in nine of ten, but about one magnetic run in fifty ended in another state."}, "notes": ["The moments are spins alone, and a site's is that within a sphere whose radius is about 0.4 of its atom's shortest bond.", "The values with spin–orbit coupling rest on a further run, with no atom moved and the spins started along c. All the others leave it out.", "Plain r²SCAN's moments in the antiferromagnetic metals that we tested were about right where the measured ones are large, but 1 to 2 μB too high where those are about 2 μB or less. Plain r²SCAN also gives moments, small or large, to many metals that have no magnetic order."], "caution": "Some of these results are doubtful; see the notes after them.", "values": {"magnetic_order": "antiferromagnetic", "kind_of_order_is_decided_in_this_method": true, "net_moment_μB_per_formula_unit": 0.0, "site_moments_μB": {"V": [1.85, -1.85]}, "with_spin_orbit": {"sizes_of_spin_moments_μB": {"V": 1.84}}, "without_it_on_the_same_k_points": {"sizes_of_spin_moments_μB": {"V": 1.84}}, "list_of_orders": [{"order": "the ground state's order (spins opposed in all of the V–V pairs at 4.13 Å and all at 10.12 Å)", "energy_meV_per_magnetic_atom": -36}, {"order": "spins opposed in all of the V–V pairs at 4.13 Å and half at 10.12 Å", "energy_meV_per_magnetic_atom": -14.0}, {"order": "spins opposed in none of the V–V pairs at 4.13 Å and all at 10.12 Å", "energy_meV_per_magnetic_atom": -13.9}, {"order": "spins opposed in all of the V–V pairs at 4.13 Å and none at 10.12 Å", "energy_meV_per_magnetic_atom": -3.2}, {"order": "parallel spins", "energy_meV_per_magnetic_atom": 0}]}, "structure": {"cell": {"a": 4.123, "c": 10.14}, "sites": [["Y", "2g", 0, 0.5, 0.2534], ["V", "1a", 0, 0, 0], ["Pt", "1b", 0.5, 0.5, 0], ["Pt", "2g", 0, 0.5, 0.6241], ["Si", "1c", 0.5, 0.5, 0.5], ["Si", "1d", 0, 0, 0.5], ["Si", "2g", 0, 0.5, 0.8626]], "relaxed_in": "r²SCAN", "starting_structure": "a calculated one from the Alexandria database"}, "ground_state": {"method": "r²SCAN", "program": "dft", "energy_above_hull_meV_per_atom": 19}, "notes_on_the_results": {"notes": ["By their coarse meshes of k-points, the list's energies can be several meV off.", "Spins are opposed in all of the V–V pairs at 4.12 Å and in none at 5.83 Å. The spins form alternating (111) layers, 2.8 Å apart.", "This is the lowest state found from eight collinear starts. The list's distances and energies, per V, are from rougher runs with fewer k-points, on the structure relaxed from parallel spins. With the two compared states relaxed and with the full k-points, this state lies 41 meV per V below parallel spins. The list leaves out further states, from +60 up."]}}